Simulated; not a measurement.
{"formula": "SnO2", "space_group": "P4_2/mnm", "property": "vacancy", "of": {"defect": "Sn vacancy", "charge": 0}, "method": {"name": "r²SCAN supercell, relaxed in a fixed cell", "program": "dft", "known_error": "In 25 pure metals the vacancy's energy was 0.3 eV from the measured one on average and up to 1.1 eV off, and five vacancies other than O's in compounds with a gap were 0.2 to 1.1 eV too low; no alloy or metallic compound was checked, and of magnetic compounds only two oxides, whose O vacancies were 0.3 and 0.9 eV too high."}, "notes": ["Those differ slightly, which adds to the error of any difference between the runs, and can by itself fail a check.", "It is in a supercell of 96 atoms that repeats every 11.5 Å.", "In the compound the chemical potential of Sn is at most its element's, and wherever it is lower, the vacancy costs less by as much.", "Only the neutral defect was calculated, though in a crystal with a gap a charged one may cost less.", "The values leave out spin–orbit coupling.", "The remaining notes are on the crystal's structure and ground state.", "The gap of an oxide of Zn, Cd, In or tetravalent Sn in r²SCAN is often half the real one."], "structure": {"cell": {"a": 4.76, "c": 3.201}, "sites": [["Sn", "2a", 0, 0, 0], ["O", "4f", 0.3059, 0.3059, 0]], "relaxed_in": "r²SCAN", "starting_structure": "a calculated one from the Materials Project"}, "values": {"formation_energy_with_its_atom_put_in_its_element_eV": 12.45, "the_same_with_no_atom_moved_eV": 13.7, "element_as": "grey Sn (space group Fd-3m)", "change_of_net_moment_muB": 2.0}, "ground_state": {"method": "r²SCAN", "program": "dft", "energy_above_hull_meV_per_atom": 0, "magnetic_order": "none"}, "notes_on_the_results": {"notes": ["Relaxing moves the nearest atoms: 6 O by between 1.24 Å inwards and 0.09 Å outwards. That counts only the distance from the site, and the whole move is up to 2.11 Å. The distances that shorten by 0.4 Å or more, to under 3.6 Å, are 1 O–O from 3.20 to 1.26 Å, 1 O–Sn from 4.98 to 2.97 Å, 1 O–Sn from 3.81 to 3.08 Å, 2 O–O from 2.92 to 2.30 Å, 1 O–O from 4.13 to 2.36 Å and 2 O–O from 5.38 to 3.53 Å.", "The crystal's gap in r²SCAN is 1.77 eV, and the vacancy leaves 2.0 electrons in it, about 0.4 eV above the valence band, and 1.0 empty states in it, about 1.2 eV above the valence band. Further filled levels lie up to about 0.3 eV above the valence band.", "A learned potential (PET-OMat) gave DFT its first guess. It also pushed the atoms around this vacancy to look for other minima, and the lowest that it reached in that way led DFT to a higher form. Five further starting structures for DFT had a new bond or two between the vacancy's anions. Those gave no clearly lower form. The lowest form with a new pair of O that had no moment was also relaxed with spin started on those atoms. That gave the lowest form. Such a search can miss a still lower form. Also relaxed: the same site from a pushed guess, 0.13 eV higher (its largest move is O's 2.01 Å, its shortest new contact is O–O at 1.29 Å and its highest filled level lies about 0.4 eV above the valence band); the same site from a starting structure with bonded anions, 0.31 eV higher (its largest move is O's 1.32 Å, its shortest new contact is O–O at 1.32 Å and its highest filled level lies about 0.3 eV above the valence band); the same site from a starting structure with bonded anions, 0.38 eV higher (its largest move is O's 1.02 Å, its shortest new contact is O–O at 1.20 Å and its highest filled level lies about 0.4 eV above the valence band); the same site from its first guess, 1.13 eV higher; the same site from a starting structure with bonded anions, 1.40 eV higher. Part of that comparison is only on the relaxation's coarser k-points.", "The remaining notes are on the crystal's structure and ground state.", "The crystal's relaxation began in space group Pnnm with 6 atoms in the primitive cell, and ended within 0.03 Å of the higher symmetry of space group P4_2/mnm."]}, "run_times": {"this_property": ["The learned potential PET-OMat, relaxations of a supercell with a vacancy (95 atoms, 1 defect position): 75 s on 16 vCPUs (Intel Xeon).", "r²SCAN relaxation in a fixed cell, 13 runs (95 atoms, 4 k-points): from 25 s (5 steps) to 2.6 min (spin-polarised, 9 steps) on 16 vCPUs, summing to 19 min.", "r²SCAN relaxation in a fixed cell, 3 runs (4 k-points): from 4.9 min (95 atoms, spin-polarised, 10 steps) to 9.4 min (96 atoms, 5 steps) on 4 vCPUs (Intel Xeon), summing to 19 min.", "r²SCAN single point, 21 runs (95 atoms): from 35 s (4 k-points, spin-polarised) to 2.5 min (3×3×3 k-mesh, spin-polarised) on 16 vCPUs, summing to 21 min.", "r²SCAN single point, 7 runs: from 5 s (6 atoms, 64 k-points) to 5.8 min (95 atoms, 4 k-points, spin-polarised) on 4 vCPUs, summing to 14 min.", "r²SCAN single point, 4 runs (95 atoms, 4 k-points, spin-polarised): 2.8 to 23 min each on 16 vCPUs, summing to 37 min.", "Together these used 23 vCPU-hours.", "Its runs, timed or not, include those on the perfect crystal, but not any shared ones behind its element's energy."]}}